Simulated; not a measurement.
{"what": "the Al 2p, Ti 2p and O 1s XPS lines at a defect", "defect": "Al in place of N", "place": "2.0 Å from the electrode's outer plane at interface 1", "stack": "monoclinic ZrO₂(010) between TiN(001) electrodes with 5.5 more O per nm²", "series": ["XPS lines: The electrode's outermost N site at interface 1, in a stack of monoclinic ZrO₂(010) between TiN(001) electrodes with 5.5 more O per nm², by what takes it"], "model": "The clean cell has 300 atoms and an area of 108 Å², with sides of 10.7 and 10.8 Å. It repeats the electrode and the oxide with no vacuum, so it's a shorted capacitor with two interfaces, whose outer planes of metal are 22.0 Å apart. The electrode is 5 atomic planes of rock-salt TiN(001). It's strained by +3.3% and −2.3% in the plane, to fit the oxide, which has r²SCAN's lattice. The oxide has 6 O atoms beyond its formula for each interface. From interface 1 to 2, its planes of 8 cations have 14, 16, 16, 16, 16, 16, 16 and 14 O atoms before, between and after them. The learned potential PET-MAD annealed its faces from 2200 K, with springs that kept the electrode whole and the layers from mixing. r²SCAN took the lowest of 3 such stacks, tried 14 local disturbances on it (none of the last round lowered it by over 0.06 eV), and relaxed its atoms and period. It is one model, and a real interface has many structures.", "method": "XPS binding energies by ΔSCF in VASP 6.6.1, with plane waves to 420 eV and PAW potentials, in the meta-GGA r²SCAN, the meta-GGA LAK and the GGA PBEsol, each self-consistent. A binding energy is the total energy with one core electron taken from one atom, less the ground state's, with the atoms held. The valence electrons relax about the hole. The hole is spherical and has no spin, and the other core electrons are frozen, so there are no multiplets, spin–orbit splittings, satellites or widths. The structures were relaxed beforehand in our DFT code's r²SCAN. The runs have the one k-point (¼, ¼, 0), 0.2 eV of Gaussian smearing and no spin. The electron goes to the Fermi level, so the cell stays neutral. The hole's periodic images are removed by this study's own model of a Gaussian charge between grounded plates, with the oxide's calculated optical permittivity. The metal's electrons screen the hole, partly on its own atom, whose gain is counted in the bands within about 1 eV of the Fermi level. Holes are made only in the metal and within about 5.5 Å of it, since in so small a cell a further one and its images can pull the oxide's conduction band down to the Fermi level. The defect has the lowest form that a search found near its site, from starts that were built by rule or proposed by learned potentials. It's named as it was built, and its bonds show what it became. Only a few of the added and near atoms have a hole. Most near ones were picked for a bond to an added atom or for the largest change of their potential in our DFT code, so they aren't typical. The Fermi level sets its charge. Its own images are removed by that model too, with the static permittivity and a charge that is fitted to the far atoms' levels. The PAW files are Al_GW, N, O, Ti_sv and Zr_sv. Where mixing didn't settle, a run went on by direct minimisation, and any error from FEXCP is that first try's.", "known_errors": "Against measurements, this study's HSE06 values (r²SCAN's at metals) were off on average by 0.32 eV (28.4%) in 55 shifts of atoms at interfaces or defects (with the right sign in 50 of the 51 of 0.3 eV or more), 0.33 eV (12.1%) in 16 shifts between layers (with the right sign in 16 of the 16 of 0.3 eV or more) and 0.42 eV (42% of a typical shift of 1 eV) in 38 lines counted from another element's or from a metal's Fermi level. Our marks are 25% with nine right signs in ten for each of the first two groups, and 0.5 eV for the third. By those, the first misses. Without GeO₂'s values, whose miss led us to change Ge's PAW file, the first group was 0.29 eV (26.6%) off, and the first misses. 49 more measured values have no calculated one. A measured peak's assignment to a bonding is itself often inferred, and some were measured on another shell, as Ga's and Ge's 3d. Of the shifts in the first two groups, O's 12 were 0.50 eV (32.1%) off. As a test of the frozen core, HSE06's shifts between gas molecules were set against all-electron ΔSCF in PySCF: Al 2p was, on average over 2 shifts, 0.15 eV (12%) off; Ti 2p was, in one shift, 0.29 eV (7%) too large; O 1s was, on average over 15 shifts, 0.02 eV (1%) off. The oxide's binding energies include this model's interface dipole, and are probably too high: against 18 measurements, such stacks' barriers for electrons in our DFT code's HSE06 were 0.8 eV off on average (25%) with oxidised interfaces and 1.3 eV (42%) with stoichiometric ones, mostly too low. In r²SCAN, in two stacks on Ru, a 4 × 4 mesh of k-points lowered the metal's line by 0.12 to 0.13 eV, which can be most of a metal atom's shift, and six of the oxide's by up to 0.06 eV (6% of a shift of 1 eV). In four stacks, twice the area moved eight of the oxide's lines by −0.07 to +0.12 eV. It raised most those whose hole draws part of an electron into the oxide, as happens where the barrier is low. ", "notes": ["With the defect, O121 lies 2.8 Å from its own site in the clean stack; Al301 lies 2.1 Å from the site of N100, on which it was put; O121 has moved onto the site of N100; 16 bonds beyond the defect's own atoms have formed or broken, so the changes include a rearrangement of the stack."], "conventions": "A shift is positive where the binding energy is higher, and counts from a layer's mean line in the clean stack: Ti 2p from that of the electrode and O 1s from that of the monoclinic ZrO₂(010). A mean line is that of the layer's regular inner atoms, with their mean initial state and the mean screening of up to three of them. In the oxide they are those 3 to 5.5 Å from the metal, which screens them more than it would a thick film, and so unevenly that this zero is uncertain by a few tenths of an eV. A shift's initial-state part is that of the core's Kohn–Sham level in the ground state, and its final-state part is the rest, which comes from how the hole is screened. Each binding energy is calculated as a difference from the same line in a gas, and put on an absolute scale by the measured Al 2p at 79.33 eV in Al(C₅H₇O₂)₃ (as given in Schaaf, Lawrence Berkeley Laboratory preprint LBL-4176, 1975, on an old scale that is probably about 0.2 eV low), Ti 2p₃/₂ at 465.4 eV in TiCl₄ (as given in Kahk, Faraday Discuss., 236, 364, 2022) and O 1s at 539.9 eV in H₂O (as given in Huang, J. Chem. Theory Comput., 20, 7990, 2024). A shift uses no measured value. Bader charges are our DFT code's, in r²SCAN, without the hole. Atoms keep their numbers in the clean stack. A depth counts from the plane that divides two layers, which an interface's own atoms can lie on either side of. Added atoms follow the last. A change is an atom's binding energy with the defect, less its own in the clean stack. Places in Å count from the defect's centre, with z across the layers.", "mean_lines_of_the_clean_stack": [{"line": "Ti 2p", "layer": "electrode", "inner_atoms": 12, "of_which_a_hole_counts_in_the_mean": 1, "shift_eV": "the zero", "Ti 2p₃/₂ binding energy from the Fermi level, eV": {"r²SCAN": 455.04, "LAK": 454.92, "PBEsol": 455.49}, "standard_deviation_of_their_initial_state_shifts_in_PBEsol_eV": 0.02}, {"line": "O 1s", "layer": "monoclinic ZrO₂(010)", "inner_atoms": 32, "of_which_a_hole_counts_in_the_mean": 3, "shift_eV": "the zero", "O 1s binding energy from the Fermi level, eV": {"r²SCAN": 530.52, "LAK": 530.48, "PBEsol": 530.59}, "standard_deviation_of_their_initial_state_shifts_in_PBEsol_eV": 0.24, "part of the line that is screening by the other layers, in the continuum model, eV": -0.26}], "the_same_atoms_in_the_clean_stack": [{"atom": "Ti111", "place": "in the electrode's outer plane at interface 1", "bonds_angstrom": {"O125": 1.93, "N106": 2.058, "N107": 2.083, "N100": 2.153, "N79": 2.168, "N99": 2.238}, "bader_charge": 2.04, "Ti 2p shift, eV": {"r²SCAN": 0.89, "LAK": 0.93, "PBEsol": 0.76}, "parts_of_PBEsol's_shift_eV": {"initial_state": 0.67, "final_state": 0.09}, "Ti 2p₃/₂ binding energy from the Fermi level, eV": {"r²SCAN": 455.93, "LAK": 455.85, "PBEsol": 456.25}}, {"atom": "O121", "place": "1.9 Å into the monoclinic ZrO₂(010) from the electrode's outer plane at interface 1", "bonds_angstrom": {"Ti104": 1.809, "Zr134": 2.032}, "bond_angles_degrees": [125], "bader_charge": -1.2, "O 1s shift, eV": {"r²SCAN": -0.74, "LAK": -0.71, "PBEsol": -0.71}, "parts_of_PBEsol's_shift_eV": {"initial_state": -0.15, "final_state": -0.56}, "O 1s binding energy from the Fermi level, eV": {"r²SCAN": 529.78, "LAK": 529.78, "PBEsol": 529.88}, "its_gain_of_electrons_with_the_hole_in_r²SCAN": 0.0}], "with_the_defect": [{"place": "2.0 Å into the monoclinic ZrO₂(010) from the electrode's outer plane at interface 1", "new_bonds_angstrom": {"Ti85–O121": 2.23, "Ti103–O121": 2.38, "Ti104–O126": 2.0, "N107–Zr129": 2.68, "Ti111–O121": 2.23, "Ti112–O121": 2.31, "O121–Al301": 2.0, "O123–Zr136": 2.3, "O125–Al301": 2.09, "O126–Al301": 1.83, "Zr130–O291": 2.49, "Zr134–O289": 2.22, "O137–Al301": 1.98, "O290–Al301": 1.82, "O292–Al301": 1.82}, "broken_bonds_angstrom": {"Ti105–O126": 3.72, "Ti118–O289": 3.73, "Ti119–O291": 3.5, "O121–Zr134": 4.61, "O123–Zr135": 3.49, "O126–Zr130": 4.5, "Zr129–O141": 2.99}, "atoms_with_a_hole": [{"atom": "Al301", "which": "added", "place": "2.0 Å into the monoclinic ZrO₂(010) from the electrode's outer plane at interface 1", "bonds_angstrom": {"O292": 1.821, "O290": 1.822, "O126": 1.835, "O137": 1.976, "O121": 2.0, "O125": 2.085}, "bader_charge": 2.59, "Al 2p binding energy from the Fermi level, eV": {"r²SCAN": 74.8, "LAK": 74.91, "PBEsol": 74.64}, "its_gain_of_electrons_with_the_hole_in_r²SCAN": 0.01}, {"atom": "Ti111", "which": "3.1 Å from the defect's centre", "place": "in the electrode's outer plane at interface 1", "bonds_angstrom": {"O125": 1.95, "N106": 1.971, "N79": 2.011, "N99": 2.171, "N107": 2.187, "O121": 2.23}, "bader_charge": 1.99, "Ti 2p shift, eV": {"r²SCAN": 0.4, "LAK": 0.43, "PBEsol": 0.31}, "parts_of_PBEsol's_shift_eV": {"initial_state": 0.3, "final_state": 0.01}, "Ti 2p₃/₂ binding energy from the Fermi level, eV": {"r²SCAN": 455.45, "LAK": 455.34, "PBEsol": 455.8}, "change_eV": {"r²SCAN": -0.49, "LAK": -0.51, "PBEsol": -0.45}, "parts_of_PBEsol's_change_eV": {"initial_state": -0.38, "final_state": -0.07}}, {"atom": "O121", "which": "bonded to the added Al", "place": "in the electrode's outer plane at interface 1", "bonds_angstrom": {"Al301": 2.0, "Ti85": 2.229, "Ti111": 2.23, "Ti112": 2.305, "Ti104": 2.313, "Ti103": 2.378}, "bader_charge": -1.5, "O 1s shift, eV": {"r²SCAN": 0.37, "LAK": 0.43, "PBEsol": 0.34}, "parts_of_PBEsol's_shift_eV": {"initial_state": 0.9, "final_state": -0.56}, "O 1s binding energy from the Fermi level, eV": {"r²SCAN": 530.9, "LAK": 530.91, "PBEsol": 530.94}, "change_eV": {"r²SCAN": 1.11, "LAK": 1.13, "PBEsol": 1.05}, "parts_of_PBEsol's_change_eV": {"initial_state": 1.05, "final_state": 0.0}}], "near_atoms_angstrom": {"Al301": [0.0, 0.0, 0.0], "O292": [0.72, 1.66, 0.16], "O290": [-0.26, -1.8, -0.17], "O126": [-1.74, 0.58, -0.07], "O137": [0.7, -0.45, 1.79], "O121": [0.0, 0.22, -1.99], "O125": [2.02, -0.46, -0.2], "Zr129": [1.57, -2.35, 0.62], "Ti112": [-0.43, -2.04, -2.07], "Zr133": [2.54, 0.81, 1.36], "Ti111": [2.18, -0.2, -2.13], "Ti103": [0.28, 2.57, -1.73], "Ti104": [-2.25, 0.76, -2.0], "O143": [-1.43, 1.57, 2.48], "Zr131": [-0.35, 2.93, 1.48], "Zr134": [-3.05, 0.14, 1.47], "O149": [-1.87, -0.82, 2.75]}, "PBEsol's initial-state changes of the near atoms' lines, with no hole, eV": {"O292 1s": 0.21, "O290 1s": 0.13, "O126 1s": 0.29, "O137 1s": 0.24, "O121 1s": 1.05, "O125 1s": 0.38, "Zr129 3d": 0.37, "Ti112 2p": -0.18, "Zr133 3d": 0.11, "Ti111 2p": -0.38, "Ti103 2p": -0.07, "Ti104 2p": -0.21, "O143 1s": 0.13, "Zr131 3d": 0.32, "Zr134 3d": 0.4, "O149 1s": 0.23}}], "agreement_of_the_functionals_on_the_changes": {"margin": 0.1, "all methods": {"on_each_atom's_sign": {"agree": 2, "disagree": 0}, "on_each_pair's_order": {"agree": 1, "disagree": 0}}, "LAK against r²SCAN": {"on_each_atom's_sign": {"agree": 2, "disagree": 0}, "on_each_pair's_order": {"agree": 1, "disagree": 0}, "mean_difference": 0.0, "mean_absolute_difference_as_percent_of_the_mean_size": 2.5, "mean_absolute_difference_in_changes_between_atoms_as_percent_of_their_mean_size": 2.5}, "PBEsol against r²SCAN": {"on_each_atom's_sign": {"agree": 2, "disagree": 0}, "on_each_pair's_order": {"agree": 1, "disagree": 0}, "mean_difference": -0.01, "mean_absolute_difference_as_percent_of_the_mean_size": 6.3, "mean_absolute_difference_in_changes_between_atoms_as_percent_of_their_mean_size": 6.3}}, "median minutes for one hole on 32 CPUs, with each functional starting from the last one's orbitals": {"PBEsol": 15.0, "r²SCAN": 9.3, "LAK": 9.3}, "run_times": ["single points of the ground state in VASP, in PBEsol, then r²SCAN, then LAK, 2 runs (300 atoms): 2,150 to 2,510 s each on 32 vCPUs (AMD EPYC).", "single points with a core hole in VASP, in PBEsol, then r²SCAN, then LAK, 9 runs (300 atoms): 1,180 to 3,029 s each on 32 vCPUs (AMD EPYC, Intel Xeon)."]}